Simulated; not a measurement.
{"formula": "CrMnCo2", "space_group": "I4/mmm", "property": "relaxed structure and formation energy", "method": {"name": "r²SCAN", "program": "dft", "known_error": "On magnetic metals in our tests, it missed measured formation enthalpies by 0.08 eV per atom and volumes by 2% on average. Its competing phases and elements may have used any of our builds. Put on one zero, their energies agreed within 0.13 meV per atom in nine of ten, but about one magnetic run in fifty ended in another state."}, "notes": ["A learned potential took the relaxation's first steps, and DFT finished it. No distortion of lower symmetry was looked for, except any that an order of spins or orbitals brings, so the crystal may be unstable against one.", "The hull is built from a list of measured and predicted phases of these elements, in the same method. Most of those were relaxed by a learned potential and then loosely by DFT, which in a few left the potential's cell as it was.", "In our tests the cohesive energies of 22 transition metals missed by 0.4 eV per atom on average, and a compound carries its elements' errors in proportion.", "The states at the Fermi level are averaged over about 0.1 eV.", "r²SCAN puts the magnetic metals Cr, Fe and Co too low in energy beside many of their compounds, so one that has been made can seem unstable, most of all where that element is among its competing phases. In our tests, the formation energies of CoSb, Co₂P, Zr₂Co, HfCo₂, FeGe, FeSi and Cr₃Si lay about 0.1 to 0.2 eV per atom above measured ones, but those of Pt's alloys with Cr or Fe (CrPt₃, FePt, FePt₃ and Fe₃Pt) lay about as far below.", "r²SCAN can give a metal moments that are too large, or that the real one lacks, and can choose the wrong order."], "caution": "Some of these results are doubtful; see the notes after them.", "structure": {"cell": {"a": 3.524, "c": 7.743}, "sites": [["Cr", "2a", 0, 0, 0], ["Mn", "2b", 0, 0, 0.5], ["Co", "4d", 0, 0.5, 0.25]], "relaxed_in": "r²SCAN", "before_relaxation": {"source": "a calculated one from the Alexandria database", "space_group": "I4/mmm", "cell": {"a": 3.493, "c": 7.083}, "sites": [["Cr", "2a", 0, 0, 0], ["Mn", "2b", 0, 0, 0.5], ["Co", "4d", 0, 0.5, 0.25]]}}, "values": {"formation_energy_eV_per_atom": 0.039, "energy_above_hull_meV_per_atom": 152, "cohesive_energy_eV_per_atom": 4.0, "band_gap_eV": 0.0, "states_at_fermi_level_per_eV_per_atom": 0.74, "unenhanced_sommerfeld_coefficient_mJ_per_K2_per_mol_of_atoms": 1.74, "density_g_per_cm3": 7.76, "volume_Å3_per_atom": 12.02, "magnetic_order": "antiferromagnetic", "kind_of_order_is_decided_in_this_method": true, "net_moment_μB_per_formula_unit": 0.0, "dimensions_of_bonding": 3, "is_polar": false, "nearest_neighbours_Å": {"Co–Co": 2.49, "Cr–Mn": 2.49}, "neighbours": {"Cr": "4 Mn at 2.49 Å and 8 Co at 2.62 Å [cuboctahedron]", "Mn": "4 Cr at 2.49 Å and 8 Co at 2.62 Å [cuboctahedron]", "Co": "4 Co at 2.49 Å, 4 Cr at 2.62 Å and 4 Mn at 2.62 Å [cuboctahedron]"}, "shortest_distances_of_other_pairs_Å": {"Cr–Cr": 3.52, "Mn–Mn": 3.52}, "lowest_mixture_of_other_formulas": [{"formula": "MnCo2", "space_group": "Cmmm", "share_of_atoms": 0.75, "formation_energy_eV_per_atom": -0.151, "structure_is_from": "our own calculations"}, {"formula": "Cr", "share_of_atoms": 0.25}], "energy_above_that_mixture_meV_per_atom": 152}, "notes_on_the_results": {"notes": ["The formation energy is relative to antiferromagnetic bcc Cr, antiferromagnetic δ-Mn (lower in r²SCAN than its usual form) and ferromagnetic fcc Co (lower in r²SCAN than its usual form).", "Another structure of this formula, one from Alexandria in space group P4/mmm, lies 11 meV per atom below the crystal. That structure has a formation energy of 0.028 eV per atom and 12.0 Å³ per atom, and is listed with 4 atoms in its primitive cell. On its own mesh of k-points, that structure's gap is zero in r²SCAN.", "In its magnetic order, a distortion shifts atoms by up to 0.08 Å, which is averaged out in the structure that is given."]}, "run_times": {"relaxation_and_ground_state": ["The learned potential PET-OMat, first guess at the structure, which DFT may not use (4 atoms): 7 s on 4 vCPUs (AMD EPYC).", "r²SCAN single point, 2 runs (4 atoms, spin-polarised): 50 s (200 k-points) and 2.6 min (1,024 k-points, light settings) on 4 vCPUs (Intel Xeon).", "r²SCAN relaxation, 2 runs (4 atoms, 864 k-points, spin-polarised): 19 s (2 steps) and 27 s (8 steps) on 4 vCPUs (Intel Xeon).", "r²SCAN relaxation, 4 runs (spin-polarised): from 28 s (8 atoms, 384 k-points, 7 steps) to 65 s (8 atoms, 448 k-points, 16 steps) on 16 vCPUs (Intel Xeon), summing to 2.8 min.", "r²SCAN single point, 19 runs (spin-polarised): from 12 s (4 atoms, 972 k-points, light settings) to 37 s (8 atoms, 968 k-points) on 4 vCPUs (Intel Xeon), summing to 6.7 min.", "r²SCAN single point, 2 runs (8 atoms, 512 k-points, spin-polarised, light settings): 8 to 11 s each on 16 vCPUs (Intel Xeon).", "r²SCAN single point with band energies (8 atoms, 968 k-points, bands at 214 k-points, spin-polarised): 27 s on 16 vCPUs (Intel Xeon).", "Together these used 1.7 vCPU-hours."]}}